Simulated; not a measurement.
{"formula": "Sc6ReO12", "space_group": "R-3", "property": "magnetic ground state among collinear orders", "method": {"name": "r²SCAN", "program": "dft", "known_error": "On insulators without a U in our tests, it told rightly whether a magnet has a net moment or is an antiferromagnet in 124 of 135, missed measured ordered moments by 0.4 μB on average, and gave an order to 9 of 22 that really have none. Its competing phases and elements may have used one too. Put on one zero, their energies agreed within 0.13 meV per atom in nine of ten, but about one magnetic run in fifty ended in another state."}, "notes": ["The moments are spins alone, and a site's is that within a sphere whose radius is about 0.4 of its atom's shortest bond. That holds only a third to three quarters of a 4d or 5d ion's spin.", "The values with spin–orbit coupling rest on a further run, with no atom moved and the spins started along c. All the others leave it out.", "The magnetic orders were compared without spin–orbit coupling, which is strong on Re, and can change which is lowest."], "caution": "Some of these results are doubtful; see the notes after them.", "values": {"magnetic_order": "antiferromagnetic", "kind_of_order_is_decided_in_this_method": false, "net_moment_μB_per_formula_unit": 0.0, "site_moments_μB": {"Re": [0.44, -0.44]}, "with_spin_orbit": {"sizes_of_spin_moments_μB": {"Re": 0.4}}, "without_it_on_the_same_k_points": {"sizes_of_spin_moments_μB": {"Re": 0.44}}, "list_of_orders": [{"order": "the ground state's order (spins opposed in all of the Re–Re pairs at 6.08 Å)", "energy_meV_per_magnetic_atom": -0.3}, {"order": "spins opposed in 1/3 of the Re–Re pairs at 6.08 Å", "energy_meV_per_magnetic_atom": -0.3}, {"order": "parallel spins", "energy_meV_per_magnetic_atom": 0}, {"order": "spins opposed in 2/3 of the Re–Re pairs at 6.08 Å", "energy_meV_per_magnetic_atom": 0.1}]}, "structure": {"cell": {"a": 9.25, "c": 8.698}, "sites": [["Sc", "18f", 0.0329, 0.2489, 0.6401], ["Re", "3a", 0, 0, 0], ["O", "18f", 0.0243, 0.1858, 0.8818], ["O", "18f", 0.0245, 0.217, 0.3945]], "relaxed_in": "r²SCAN", "starting_structure": "a calculated one from the Materials Project"}, "ground_state": {"method": "r²SCAN", "program": "dft", "energy_above_hull_meV_per_atom": 14}, "notes_on_the_results": {"notes": ["By their coarse meshes of k-points, the list's energies can be several meV off.", "The lowest orders that were compared lie within 1 meV per magnetic atom of each other, so in this method the crystal would order only below about 10 K, if at all, unless other pairs of spins couple more strongly.", "The magnetic order is undecided, since the lowest states are too close to rank with confidence. One of them has a net moment of 1.0 μB per formula unit, and the values are for another. Spins are opposed in all of the Re–Re pairs at 6.08 Å and in none at 7.88 Å. The spins form alternating (001) layers, 2.9 Å apart. With its spins parallel, the net moment is 1.00 μB per formula unit, which counts the spin outside the spheres too.", "This is the lowest state found from five collinear starts. The list's distances and energies, per Re, are from rougher runs with fewer k-points, on the structure relaxed from parallel spins. With the full k-points, and relaxed only where that promised a gain, this state lies 0.3 meV per Re below parallel spins. Relaxing this order promised next to no gain, so its structure is the one to which the parallel start relaxed. The gap depends on the order: in r²SCAN and on the same k-points, another state, with a net moment of 1.0 μB per formula unit, has a gap that is 0.15 eV narrower. The list leaves out the state without moments, which lies at +353.", "Without a U, the gap in r²SCAN of a compound with moments on an open d shell can be several times too narrow."]}}